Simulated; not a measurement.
{"formula": "Cs2NaAlBr6", "space_group": "P-3m1", "property": "spin–orbit splittings at the band edges", "method": {"name": "r²SCAN with spin–orbit coupling", "program": "dft", "known_error": "In our tests on 11 semiconductors with no atom heavier than tellurium, r²SCAN's split-off energies were typically 5% under the measured ones (in Carrier and Wei, arXiv:cond-mat/0403409), while its gaps are usually too narrow, and its spin splittings have had only one test against measurement (Sakano et al., arXiv:1205.3005)."}, "notes": ["The bands, and so the gap, were made self-consistent with spin–orbit coupling, with no atom moved.", "The crystal has an inversion, which with time reversal keeps every level twofold, so no band's spins are split.", "The remaining notes are on the crystal's structure and ground state.", "The gap of a halide in r²SCAN+rVV10 is typically 25 to 35% too narrow, by our tests."], "values": {"r²SCAN_gap_without_the_coupling_eV": 3.87, "r²SCAN_gap_with_the_coupling_eV": 3.84, "valence_top_at": "Γ", "conduction_bottom_at": "Γ", "valence_spin_splitting_meV": 0, "valence_spin_splitting_coefficient_α_eV_Å": 0, "conduction_spin_splitting_meV": 0, "conduction_spin_splitting_coefficient_α_eV_Å": 0}, "structure": {"cell": {"a": 7.492, "c": 6.697}, "sites": [["Cs", "2d", "1/3", "2/3", 0.2563], ["Na", "1a", 0, 0, 0], ["Al", "1b", 0, 0, 0.5], ["Br", "6i", 0.1606, 0.8394, 0.7143]], "relaxed_in": "r²SCAN+rVV10", "starting_structure": "a calculated one from the Alexandria database"}, "ground_state": {"method": "r²SCAN+rVV10", "program": "dft", "energy_above_hull_meV_per_atom": 26, "magnetic_order": "none"}, "notes_on_the_results": {"notes": ["Without the coupling, neither edge is a threefold level that lies clear of the other bands, so no split-off energy is given."]}, "run_times": {"this_property": ["r²SCAN single point, 2 runs (10 atoms): 7 s (36 k-points) and 19 s (150 k-points) on 4 vCPUs (Intel Xeon).", "r²SCAN single point with band energies, 2 runs (10 atoms, 36 k-points): 12 s (bands at 39 k-points) and 13 s (bands at 3 k-points) on 4 vCPUs (Intel Xeon).", "r²SCAN+SOC single point with band energies (10 atoms, 36 k-points, with a search for the band edges over many further k-points): 10 s on 16 vCPUs (Intel Xeon).", "Together these used 6.1 vCPU-minutes."]}}